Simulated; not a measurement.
{"formula": "La2(CN2)3", "space_group": "C2/m", "property": "relaxed structure and formation energy", "method": {"name": "r²SCAN", "program": "dft", "known_error": "On compounds other than oxides and halides in our tests, it missed measured formation enthalpies by 0.06 eV per atom and volumes by 1.6% on average. Its competing phases and elements may have used any of our builds. Put on one zero, their energies agreed within 0.13 meV per atom in nine of ten, but about one magnetic run in fifty ended in another state."}, "notes": ["A learned potential took the relaxation's first steps, and DFT finished it. No distortion of lower symmetry was looked for, except any that an order of spins or orbitals brings, so the crystal may be unstable against one.", "The hull is built from a list of measured and predicted phases of these elements, in the same method. Most of those were relaxed by a learned potential and then loosely by DFT, which in a few left the potential's cell as it was.", "A label such as C1 counts that element's sites, in the structure's order.", "The formation energy is relative to double hcp La, graphite and N₂ molecules.", "The gap in r²SCAN is typically 20 to 30% too narrow, by our tests."], "caution": "Some of these results are doubtful; see the notes after them.", "structure": {"cell": {"a": 15.159, "b": 4.085, "c": 5.368, "beta": 96.68}, "sites": [["La", "4i", 0.1352, 0, 0.5746], ["C", "2a", 0, 0, 0], ["C", "4i", 0.328, 0, 0.9052], ["N", "4i", 0.0103, 0, 0.2297], ["N", "4i", 0.3114, 0, 0.6735], ["N", "4i", 0.3415, 0, 0.1324]], "relaxed_in": "r²SCAN", "before_relaxation": {"source": "a calculated one, made by putting other elements into a structure from the Materials Project or the Crystallography Open Database and relaxing it with the learned potential PET-OMat", "space_group": "C2/m", "cell": {"a": 15.278, "b": 4.06, "c": 5.397, "beta": 96.71}, "sites": [["La", "4i", 0.1344, 0, 0.5746], ["C", "2a", 0, 0, 0], ["C", "4i", 0.3274, 0, 0.9039], ["N", "4i", 0.0101, 0, 0.2304], ["N", "4i", 0.3111, 0, 0.6717], ["N", "4i", 0.3411, 0, 0.1318]]}}, "values": {"formation_energy_eV_per_atom": -0.923, "energy_above_hull_meV_per_atom": 0, "cohesive_energy_eV_per_atom": 6.33, "band_gap_eV": 3.05, "gap_is_direct": false, "least_direct_gap_eV": 3.07, "density_g_per_cm3": 4.0, "volume_Å3_per_atom": 15.01, "magnetic_order": "none", "dimensions_of_bonding": 3, "is_polar": false, "nearest_neighbours_Å": {"C–N": 1.21, "La–N": 2.49}, "neighbours": {"La": "7 N at 2.49 to 2.66 Å", "C1": "2 N at 1.22 Å (180° apart)", "C2": "2 N at 1.21 and 1.24 Å (178° apart)", "N1": "1 C at 1.22 Å and 2 La at 2.49 and 2.55 Å", "N2": "1 C at 1.24 Å and 3 La (2 at 2.62 and 1 at 2.66 Å)", "N3": "1 C at 1.21 Å and 2 La at 2.58 Å"}, "lowest_mixture_of_other_formulas": [{"formula": "La4C2N5", "space_group": "C2/m", "share_of_atoms": 0.5, "formation_energy_eV_per_atom": -1.165, "structure_is_from": "OQMD"}, {"formula": "N2", "space_group": "Pa-3", "share_of_atoms": 0.318, "formation_energy_eV_per_atom": -0.016, "structure_is_from": "the Materials Project"}, {"formula": "C", "share_of_atoms": 0.182}], "energy_above_that_mixture_meV_per_atom": -335}, "measured": ["Measured on La2(CN2)3 (phase not stated): formation enthalpy -229 kcal/mol (298 K)."], "notes_on_the_results": {"notes": ["Through its 7 N, La shares edges with 5 La. That count leaves out C.", "Learned potentials relaxed some other structures of this formula and put them higher, and DFT didn't calculate them, so one may still be lower. The nearest is in space group R-3c, and is estimated to lie about 40 meV per atom higher.", "The relaxed crystal is itself among the listed phases, one built by analogy with a form of Ce₂C₃N₆.", "No moments survive from a start with parallel spins.", "The band gap is indirect, from the zone-boundary point k = (1, 0, 0) to a point near k = (1, 0.33, 0). The least direct gap lies at a point near k = (1, 0.33, 0). Here k is in the reciprocal axes of the conventional cell."]}, "run_times": {"relaxation_and_ground_state": ["The learned potential PET-MAD, first guess at the structure, which DFT may not use (11 atoms): 14 s on 4 vCPUs (AMD EPYC).", "r²SCAN single point, 2 runs (11 atoms): 6 s (64 k-points, spin-polarised) and 12 s (240 k-points) on 4 vCPUs (AMD EPYC).", "r²SCAN relaxation (11 atoms, 64 k-points, 8 steps): 14 s on 4 vCPUs (AMD EPYC).", "r²SCAN single point with band energies (11 atoms, 64 k-points, bands at 111 k-points): 8 s on 16 vCPUs (AMD EPYC).", "r²SCAN single point with band energies (11 atoms, 64 k-points, bands at 50 k-points): 10 s on 4 vCPUs (AMD EPYC).", "Together these used 5.9 vCPU-minutes."]}}